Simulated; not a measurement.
{"title": "A matched pair for the selective deposition of HfO₂: HfCl₄, with aniline as the inhibitor, on Cu(111) and on H-terminated SiC", "precursor": "HfCl₄ [hafnium tetrachloride]", "inhibitor": "aniline", "co-reactant": "H₂O [water]", "series": ["Selective deposition: HfCl₄ [hafnium tetrachloride], after aniline, on two surfaces. The first is bare Cu(111), and the second is each member in turn"], "method": "Plane-wave PAW DFT, on periodic slabs. Learned potentials quenched any glass and proposed the poses and paths, and r²SCAN+rVV10 refined the lowest, so it gives the structures, bond lengths and charges. The other functionals' energies are single points on those structures, with hybrids only where the slab has a gap. A lower pose or path may exist, and only a few sorts of first reaction were searched. On a layer those were up to three sorts at what is left of the surface, and one attack on the inhibitor.", "known_errors": "Such calculations failed our test of whether they predict a measured selectivity. A kinetic rule, which we fixed beforehand, turned their energies into a call of growth on one surface, on the other, or with no selectivity. It was right for 22 of 50 published cases (44%), where always saying “no selectivity” is right for 25. Of the 25 selective cases it got 6 and had 3 backwards, and it called 9 of the other 25 selective. Where all the functionals agreed it was right for 19 of 38. On 24 further cases it got 11, as does that same guess. This tests the slabs, the energies and that rule together, and says nothing of any one energy's accuracy. The simpler comparisons of rates that are given here weren't tested themselves, and neither they nor the methods' agreement should be read as a forecast of whether or where a film grows. Each surface is one small, ideal patch, which is taken to stay as it is. A rate is that of the most reactive site that was found, however scarce, so a face with few such sites can seem as reactive as one with many. Steps, grain boundaries, dirt, later reactions, the precursor's decomposition in the gas and the growth of nuclei are left out, so a ratio of first steps' rates isn't a film's selectivity. This method's transition states missed our check against measurements: r²SCAN+rVV10 put 18 of 19, mostly of small molecules on silicon and metals, lower against the gas than experiments do, and was off by 0.38 eV on average (76% of their mean size, or 3.7 decades in a rate at 250 °C), and rev-vdW-DF2 by 0.30 eV (59%). A second check judged r²SCAN+rVV10's mean errors by pass marks that we fixed beforehand. Its measurements are mostly of small molecules, and its desorptions mostly of weakly bound ones, near 200 K. The 55 free-energy barriers to desorption from metals were 22% off, mostly too high, which passes, but is no better than guessing one value for all (rev-vdW-DF2 was 30% off, mostly too low, and misses). Without Au and Ag r²SCAN+rVV10's error is 32%, which would miss. The 31 on bare oxides and graphite were 18% off, which passes (rev-vdW-DF2 was 29% off, and misses). The 20 prefactors of desorption were 1.5 decades off, mostly too high, which only just passes, but is no better than guessing one value for all. The 16 free-energy barriers to a first reaction on metals were 26% off, mostly too low, which misses (rev-vdW-DF2 was 26% off, mostly too low, and misses). The 14 free-energy barriers to a layer's decomposition on metals were 51% off, mostly too high, which misses, and is no better than guessing one value for all (rev-vdW-DF2 was 50% off, and misses). The worst was four times too high, in a perfect layer that left its fragments no free site, and 3 more layers gave no value. The 10 chances that a precursor reacts at a collision were 4.2 decades off, too high in 8, which misses, and is no better than guessing one value for all (rev-vdW-DF2 was 4.0 decades off, too high in 8, and misses). About half of those references are our estimates from the dose that saturates a face, whereas the calculation is for its best site. The 12 chances that H₂ or CH₄ reacts at a collision with a metal were 1.6 decades off, too high in 12, which passes (rev-vdW-DF2 was 1.0 decades off, too high in 10, and passes). The 43 full layers' densities were 27% off, which misses. On metals the outcome was right for 42 of 43 molecules that react on heating, and 18 of 27 that leave whole, which misses. Another 5 of its slowest cases hadn't ended. No rate was checked for a precursor of Mo, Ru or Hf, on a native oxide, or for any precursor on a layer.", "definitions": "Energies are electronic ones, in eV, with no zero-point term. A binding energy, a top and a reaction energy count from the surface and the molecule apart, and are negative where they lie lower. A reaction's top is its highest saddle, or what stands in for one, and its products may lie higher still. Its barrier is that top above the whole molecule's bound state, as it's given. No barrier was searched between that state and the gas or a path's start, so the desorption barrier is taken as the binding's size. A reaction's values are those of the site where its path was followed, and its product may lie lower at another. A table of the fastest reaction's rates takes each method's own fastest at each temperature. But on a layer each reaction's way in from the gas was followed too, and gives the top where it's the harder step. A layer's loss counts from the intact layer, with any co-reactant apart. It's that of one of the better-held molecules, so a weaker one may go sooner, and the last ones later. A method that has no value for it is given r²SCAN+rVV10's in the fates. Those and the uptakes are a freshly dosed layer's, before any co-reactant. A star marks what is bound to the surface, and ·H a molecule or ligand that has taken up a hydrogen.", "rates": {"about": "Rates are by transition-state theory, from each named method's energies on r²SCAN+rVV10's structures, with a value for each temperature. The spread is the range of the methods' logarithms. rev-vdW-DF2 and optB88-vdW are close kin, so their agreement shows little. Gases are ideal, with their translation, rigid rotation, symmetry number and spin. Calculated vibrations are r²SCAN+rVV10's harmonic ones, of the whole molecule and of the surface's light atoms that it engages. A small imaginary one counts as real, and any under 50 cm⁻¹ is raised to that. Vibrations from the clean face are r²SCAN+rVV10's harmonic ones for the same sort of state without the inhibitor, so they leave out any entropy that crowding takes. Estimated vibrations come from a rule of ours, which turns a gas's rigid motions into soft vibrations and is fitted to calculated ones, so their prefactors are only typical ones. On 919 calculated states, most of them outside that fit, it misses the free energy's thermal part by 12% on average (about 13-fold in a rate at 280 °C), and by far more with bulky ligands, so it's shifted to match a like calculated state where there is one. Every site is taken to cover 0.2 nm², to match the calculated one, to ignore its neighbours and to trap each molecule that strikes it while it's empty. Desorption follows from that by detailed balance. “At once” marks a constant over kT/h, about 10¹³ s⁻¹, where this theory fails and no spread is given. A reaction's rate is how fast an unreacted site is converted for good, if that were its only reaction. A product can fall back until its by-product leaves, or until a further step uses it up, which is assumed to take a second. Only the time that a site spends unreacted is counted, so a rate can exceed that step's. A layer's group that leaves as a molecule counts as lost only once it's in the gas. An H atom that splits off an arriving molecule on a metal is assumed not to return. The rate includes the wait for a molecule, so it can't exceed the collisions, and methods that all reach that limit may still differ on the barrier. Tunnelling, other conformers and a weakly bound molecule's free gliding are left out, so the spread isn't the whole error. These are single steps on an ideal face, and not rates of growth.", "celsius": [150, 250, 350], "pressures_Pa": {"precursor": 10, "inhibitor": 100, "co-reactant": 100}}, "surfaces": {"Cu(111)": {"is": "bare Cu(111)", "work_function_eV": {"r²SCAN+rVV10": 4.93}}, "H-terminated SiC": {"is": "4H-SiC(0001), with one H on each top Si atom", "note": "It ends on a hexagonally stacked bilayer, which is one of this polytype's two sorts of terrace.", "slab's_band_edges_from_the_vacuum_eV": {"r²SCAN+rVV10": {"highest_filled": -6.14, "lowest_empty": -3.3}, "HSE06-D3(BJ)": {"highest_filled": -6.51, "lowest_empty": -3.08}}}}, "precursor_on_the_clean_surfaces": {"Cu(111)": {"cell": "0.88 nm², 64 atoms before the gas, 4×4 k-points and 510 eV", "whole_molecule": {"held_by": "4 bonds between its Hf and the face's Cu and 3 bonds between its Cl and the face's Cu", "shortest_distances_Å": {"its Hf to the face's Cu": 2.51, "its Cl to the face's Cu": 2.43}, "its_most_stretched_bond": "Hf–Cl, by 8%", "bader_charge_of_the_bound_molecule_e": -0.3, "binding_energy_eV": {"r²SCAN+rVV10": -1.24, "rev-vdW-DF2": -0.72, "optB88-vdW": -0.78, "spread": "0.52 eV (42%)"}, "vibrations": "calculated", "desorption": {"log10_prefactor_per_second_at_250_C": 16.5, "log10_rate_constant_per_second": {"r²SCAN+rVV10": [3.0, 5.6, 7.4], "rev-vdW-DF2": [9.2, 10.6, 11.6], "optB88-vdW": [8.5, 10.1, 11.1], "spread": [6.2, 5.0, 4.2]}}}, "fastest_reaction_by_r²SCAN+rVV10_at_250_C": {"equation": "HfCl₄ → HfCl₃* + Cl*", "doubts": ["Some of these results are doubtful; see the notes after them."], "sort": "scission of its Hf–Cl bond", "lengths_at_its_top_Å": {"Hf–Cl, parting": 2.95}, "bader_charge_of_the_gas's_atoms_at_its_end_e": -0.21, "reaction_energy_eV": {"r²SCAN+rVV10": -1.19, "rev-vdW-DF2": -0.71, "optB88-vdW": -0.77, "spread": "0.48 eV (40%)"}, "vibrations": "calculated", "log10_prefactor_per_second_at_250_C": 12.8, "notes_on_the_results": {"doubts": ["By r²SCAN+rVV10 at 250 °C its product mostly falls back, so its rate rests on the assumed further step, and would be higher if that is quicker, as when its parts move apart on the metal or one of them desorbs."]}}}, "H-terminated SiC": {"cell": "0.98 nm², 120 atoms before the gas, 1×1 k-points and 510 eV", "whole_molecule": {"held_by": "no bond or hydrogen bond, going by distances", "shortest_distances_Å": {"its Hf to the face's H": 3.38}, "bader_charge_of_the_bound_molecule_e": -0.01, "binding_energy_eV": {"r²SCAN+rVV10": -0.32, "rev-vdW-DF2": -0.31, "optB88-vdW": -0.44, "HSE06-D3(BJ)": -0.53, "ωB97M-V": -0.4, "spread": "0.22 eV (69%)"}, "vibrations": "calculated", "desorption": {"log10_rate_constant_per_second": {"r²SCAN+rVV10": ["at once", "at once", "at once"], "rev-vdW-DF2": ["at once", "at once", "at once"], "optB88-vdW": [12.1, 12.9, "at once"], "HSE06-D3(BJ)": [11.1, 12.1, 12.7], "ωB97M-V": [12.6, "at once", "at once"]}}}, "fastest_reaction_by_r²SCAN+rVV10_at_250_C": {"equation": "Si–H* + HfCl₄ → Si–Cl* + HfHCl₃", "sort": "a swap of its Cl for the hydrogen of the face's Si–H", "lengths_at_its_top_Å": {"Si–H, parting": 1.68, "Si–Cl, forming": 2.6, "Hf–H, forming": 2.01}, "reaction_energy_with_the_by_product_in_the_gas_eV": {"r²SCAN+rVV10": 1.05, "rev-vdW-DF2": 1.02, "optB88-vdW": 1.02, "ωB97M-V": 0.89}, "desorption_barrier_of_the_by_product_eV": {"r²SCAN+rVV10": 0.23, "rev-vdW-DF2": 0.12, "optB88-vdW": 0.19, "HSE06-D3(BJ)": 0.53, "ωB97M-V": 0.21, "spread": "0.41 eV (178%)"}, "vibrations": "calculated", "log10_prefactor_per_second_at_250_C": 11.8}, "other_reactions": [{"equation": "Si–H* + HfCl₄ → Si–HfCl₃* + HCl", "r²SCAN+rVV10": {"reaction_energy_with_the_by_product_in_the_gas_eV": 2.22}}]}}, "inhibitor_on_the_clean_surfaces": {"Cu(111)": {"cell": "0.88 nm², 64 atoms before the gas, 4×4 k-points and 510 eV", "whole_molecule": {"held_by": "1 bond between its N and the face's Cu", "shortest_distances_Å": {"its N to the face's Cu": 2.21}, "bader_charge_of_the_bound_molecule_e": 0.06, "binding_energy_eV": {"r²SCAN+rVV10": -1.18, "rev-vdW-DF2": -0.86, "optB88-vdW": -0.96, "spread": "0.32 eV (27%)"}, "vibrations": "calculated", "desorption": {"log10_prefactor_per_second_at_250_C": 17.2, "log10_rate_constant_per_second": {"r²SCAN+rVV10": [4.3, 6.8, 8.4], "rev-vdW-DF2": [8.1, 9.8, 11.0], "optB88-vdW": [6.9, 8.9, 10.2], "spread": [3.8, 3.0, 2.6]}}}, "fastest_reaction_by_r²SCAN+rVV10_at_250_C": {"equation": "aniline → NHPh* + H*, by N–H scission", "doubts": ["Some of these results are doubtful; see the notes after them."], "sort": "scission of its N–H bond", "lengths_at_its_top_Å": {"N–H, parting": 1.62}, "bader_charge_of_the_gas's_atoms_at_its_end_e": -0.78, "reaction_energy_eV": {"r²SCAN+rVV10": -0.78, "rev-vdW-DF2": -0.26, "optB88-vdW": -0.29, "spread": "0.52 eV (67%)"}, "vibrations": "calculated", "log10_prefactor_per_second_at_250_C": 12.5, "notes_on_the_results": {"doubts": ["By r²SCAN+rVV10 at 250 °C its H could return within a second, so its rate holds only if that H is carried off.", "Its reaction energy is that of a lower form of the product, to which no way was calculated."]}}, "other_reactions": [{"equation": "aniline → C₆H₆N* + H*, by C–H scission", "r²SCAN+rVV10": {"reaction_energy_eV": -0.48}}]}, "H-terminated SiC": {"cell": "0.98 nm², 120 atoms before the gas, 1×1 k-points and 510 eV", "whole_molecule": {"held_by": "no bond or hydrogen bond, going by distances", "shortest_distances_Å": {"its C to the face's H": 2.81}, "bader_charge_of_the_bound_molecule_e": 0.01, "binding_energy_eV": {"r²SCAN+rVV10": -0.46, "rev-vdW-DF2": -0.43, "optB88-vdW": -0.57, "HSE06-D3(BJ)": -0.58, "ωB97M-V": -0.57, "spread": "0.15 eV (33%)"}, "vibrations": "calculated", "desorption": {"log10_prefactor_per_second_at_250_C": 16.4, "log10_rate_constant_per_second": {"r²SCAN+rVV10": [12.2, 13.0, "at once"], "rev-vdW-DF2": [12.6, "at once", "at once"], "optB88-vdW": [10.8, 11.9, 12.6], "HSE06-D3(BJ)": [10.7, 11.8, 12.5], "ωB97M-V": [10.9, 12.0, 12.7], "spread": [1.9, null, null]}}}, "fastest_reaction_by_r²SCAN+rVV10_at_250_C": {"equation": "Si–H* + aniline → Si–NHPh* + H₂", "sort": "coupling of its N–H with the face's Si–H, which frees H₂", "lengths_at_its_top_Å": {"Si–H, parting": 2.46, "N–H, parting": 1.15, "H–H, forming": 1.15, "N–Si, forming": 1.9}, "reaction_energy_with_the_by_product_in_the_gas_eV": {"r²SCAN+rVV10": -0.29, "rev-vdW-DF2": -0.27, "optB88-vdW": -0.39, "HSE06-D3(BJ)": -0.38, "ωB97M-V": -0.41, "spread": "0.14 eV (48%)"}, "desorption_barrier_of_the_by_product_eV": {"r²SCAN+rVV10": 0.05, "rev-vdW-DF2": 0.06, "optB88-vdW": 0.08, "HSE06-D3(BJ)": 0.07, "ωB97M-V": 0.06, "spread": "0.03 eV"}, "vibrations": "calculated", "log10_prefactor_per_second_at_250_C": 11.3}}}, "inhibitor_layers": {"Cu(111)": {"form": "a layer of C₆H₆N from aniline, held by N–Cu bonds (aniline → C₆H₆N* + ½ H₂)", "height_Å": 6.4, "bonds_to_the_face": {"N–Cu": {"for_each_molecule": 2.0, "mean_Å": 2.04}}, "share_of_the_face_hidden_from_above": 1.0, "widest_opening_from_above_Å": 0.1, "widest_opening_with_one_missing_Å": 1.8, "energy_of_adding_the_first_eV": {"r²SCAN+rVV10": -0.46, "rev-vdW-DF2": -0.1, "optB88-vdW": -0.18, "spread": "0.36 eV (78%)"}, "loss_by_H₂O": {"equation": "C₆H₆N* + H₂O → aniline + OH*", "doubts": ["Some of these results are doubtful; see the notes after them."], "reaction_energy_with_the_by_product_in_the_gas_eV": {"r²SCAN+rVV10": 0.24, "rev-vdW-DF2": 0.18, "optB88-vdW": 0.34, "spread": "0.16 eV (67%)"}, "the_same_with_the_product_settled_to_a_lower_form_which_the_rates_do_not_use_eV": {"r²SCAN+rVV10": 0.1, "rev-vdW-DF2": 0.03, "optB88-vdW": 0.17, "spread": "0.14 eV (140%)"}, "vibrations": "calculated", "log10_rate_per_molecule_per_second": {"r²SCAN+rVV10": [0.7, 0.9, 1.0], "rev-vdW-DF2": [-0.9, -0.4, 0.0], "optB88-vdW": [-0.5, 0.0, 0.3], "spread": [1.6, 1.3, 1.0]}, "notes_on_the_results": {"doubts": ["The layer is crowded, in that its weakest molecule gains 0.6 eV less than a lone one in r²SCAN+rVV10. Any one molecule's loss can relieve that, so a fast loss may only thin the layer."]}}, "notes_on_the_results": {"doubts": ["At 200 °C, with the inhibitor at 100 Pa and what it gives off at 0.1 Pa, this layer's free energy is about 1.2 eV a cell above that of the clean face, by r²SCAN+rVV10 and a lone molecule's thermal terms. So it would fill only with more of the inhibitor, or less of that gas."]}}, "H-terminated SiC": {"no_layer": "No layer was built, since by r²SCAN+rVV10 the whole molecule leaves within a second even at 100 °C, and no reaction that was found would leave a lasting product within an hour at 1 kPa and up to 400 °C."}}, "precursor_on_a_layer_with_one_molecule_missing": {"Cu(111)": {"note": "These take the layer as given, though r²SCAN+rVV10 doesn't show it to stay at 350 °C.", "cell": "1.48 nm², with 199 atoms in the slab and its layer, 2×2 k-points and a cutoff of 510 eV", "not_searched": ["The products of scission of its Hf–Cl bond didn't keep their bonds as DFT relaxed them."], "whole_molecule": {"held_by": "no bond or hydrogen bond, going by distances", "shortest_distances_Å": {"its Hf to an inhibitor's H": 3.23}, "height_of_its_Hf_above_the_undisturbed_layer's_highest_heavy_atom_Å": 3.1, "bader_charge_of_the_bound_molecule_e": -0.01, "binding_energy_eV": {"r²SCAN+rVV10": -0.38, "rev-vdW-DF2": -0.32, "optB88-vdW": -0.5, "spread": "0.18 eV (47%)"}, "vibrations": "estimated", "desorption": {"log10_rate_constant_per_second": {"r²SCAN+rVV10": ["at once", "at once", "at once"], "rev-vdW-DF2": ["at once", "at once", "at once"], "optB88-vdW": [11.8, 12.8, "at once"]}}}}}, "run_times": {"about": "Measured hours of all the calculations that this pair draws on, most of which other records share. A card is a GPU.", "programs": ["dft", "dft", "PET-MAD-S 1.6.0", "dft-python", "simple-dftd3 1.7"], "r²SCAN+rVV10": {"core_hours": 769.05}, "rev-vdW-DF2": {"core_hours": 160.24}, "optB88-vdW": {"core_hours": 157.54}, "HSE06-D3(BJ)": {"core_hours": 16.34}, "ωB97M-V": {"core_hours": 48.82}, "searches, and other runs": {"core_hours": 627.7, "card_hours": 0.14}}}